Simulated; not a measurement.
{"formula": "Y2AgGa9", "space_group": "P4/mmm", "property": "optical response and colour of a metal", "method": {"name": "r²SCAN", "program": "dft", "known_error": "In our tests on 21 metals, its reflectance near 633 nm missed the measured one by 4 percentage points in the median, but by 19 to 28 in copper, TiN and AuAl₂, and in an earlier test by 38 in VN."}, "notes": ["The spectrum is that of independent particles, without local fields or spin–orbit coupling. The free electrons' damping isn't calculated, but taken as 0.1 eV. The transitions between bands are smeared by 0.1 eV, and their lifetimes, which would smooth peaks and dips, are left out.", "A reflectance is a flat surface's at normal incidence, and the colour is that of its mirror reflection in daylight. They and ε are means over polarisations. The film is free-standing and has that mean ε, and the sunlight is AM1.5G. The sphere is far smaller than the wavelength, and a value for a range is a mean over photon energy.", "The lowest plasmon is taken as the first energy at which ε₁ rises through zero with an ε₂ under 2, or under 5 if that zero is sharp. The strongest peak of energy loss can lie far higher. Over 8 eV ε₁ often grazes zero, so the plasmon can be many eV wide, and another zero could have counted. Its energy hasn't been tested against measurement."], "values": {"unscreened_plasma_energy_of_free_electrons_eV": 5.15, "least_unscreened_plasma_energy_over_polarisations_eV": 4.02, "polarisation_of_plasmon_and_onset": "across c", "lowest_plasmon_eV": 13.94, "interband_onset_eV": null, "reflectance_percent": {"450 nm": 75, "550 nm": 73, "633 nm": 72, "650 nm": 72}, "permittivity_at_633_nm": {"ε1": -18, "ε2": 39}, "interband_ε2": {"0.5 eV": 88, "0.75 eV": 74, "1 eV": 70, "1.25 eV": 58, "1.5 eV": 45, "2 eV": 38, "3 eV": 14, "5 eV": 5.3}, "plasmonic_quality_−ε1/ε2_at_633_nm": 0.46, "colour_CIELAB": {"L*": 88, "a*": -1, "b*": -1, "C*": 1}, "sunlight_absorbed_by_an_opaque_piece_percent": 27, "daylight_through_a_10_nm_film_percent": 10, "width_of_hyperbolic_range_eV": 0.0, "absorption_of_a_small_sphere_in_water_um2_per_um3": {"400 to 700 nm": 7.8, "700 to 1350 nm": 2.6}, "mean_interband_ε2_from_800_to_2500_nm": 66}, "structure": {"cell": {"a": 4.207, "c": 12.642}, "sites": [["Y", "2g", 0, 0, 0.3241], ["Ag", "1a", 0, 0, 0], ["Ga", "1c", 0.5, 0.5, 0], ["Ga", "2e", 0, 0.5, 0.5], ["Ga", "2h", 0.5, 0.5, 0.3503], ["Ga", "4i", 0, 0.5, 0.1497]], "relaxed_in": "r²SCAN", "starting_structure": "a calculated one from the Alexandria database"}, "ground_state": {"method": "r²SCAN", "program": "dft", "energy_above_hull_meV_per_atom": 97, "magnetic_order": "none"}, "notes_on_the_results": {"notes": ["The free electrons' plasma energy is 5.15 eV (5.6 across c and 4.0 along c). The plasmon is given for light polarised across c, where the crystal conducts best. With the transitions between bands, the lowest plasmon lies at 13.94 eV, where that polarisation's ε₁ rises through zero and ε₂, with the free electrons' part, is 0.21.", "For light polarised across c, the ε₂ of the transitions between bands is already over 1 at 0.3 eV, the lowest energy that is looked at, so no onset is given. A clear window, in which it stays under 1 just above the plasmon, is looked for only where the plasmon lies under 5 eV.", "At 633 nm, depending on the polarisation, it reflects 70% across c and 75% along c, a contrast of 5 points.", "The absorption of a small sphere of it in water has no strong, clear peak between 0.5 and 5 eV, but rises to 75 μm² per μm³ by 5 eV. The sphere's plasmon needs ε₁ near −3.5 and a small ε₂.", "From 0.57 eV to 0.75 eV, ε₁ is negative for one polarisation and positive for another, and that is the widest of several such stretches. But to count as hyperbolic it has to be larger in size than ε₂ in both, and no such range is 0.05 eV wide. Within that stretch it comes nearest at 0.64 eV, where ε is −50 + 85i across c and 6.9 + 97i along c."]}, "run_times": {"this_property": ["r²SCAN single point with independent-particle optics (12 atoms, 256 k-points, 128-point k-mesh for the optics, 157 bands, k·p interpolation between the k-points): 1.8 min on 4 vCPUs (AMD EPYC)."]}}